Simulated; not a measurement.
{"formula": "SrAg2Ga2", "space_group": "I4/mmm", "property": "relaxed structure and formation energy", "method": {"name": "r²SCAN", "program": "dft", "known_error": "On alloys and other crystals with few anions or none in our tests, it missed measured formation enthalpies by 0.05 eV per atom and volumes by 1.5% on average. Its competing phases and elements may have used one too. Put on one zero, their energies agreed within 0.13 meV per atom in nine of ten, but about one magnetic run in fifty ended in another state."}, "notes": ["The hull is built from a list of measured and predicted phases of these elements, in the same method. Most of those were relaxed by a learned potential and then loosely by DFT, which in a few left the potential's cell as it was.", "In our tests the cohesive energies of 22 transition metals missed by 0.4 eV per atom on average, and a compound carries its elements' errors in proportion.", "The states at the Fermi level are averaged over about 0.1 eV.", "The formation energy is relative to fcc Sr (ferromagnetic in r²SCAN, unlike the real metal; the moments lower that metal by about 8 meV per Sr atom), fcc Ag and α-Ga."], "caution": "Some of these results are doubtful; see the notes after them.", "structure": {"cell": {"a": 4.664, "c": 10.058}, "sites": [["Sr", "2a", 0, 0, 0], ["Ag", "4d", 0, 0.5, 0.25], ["Ga", "4e", 0, 0, 0.3753]], "relaxed_in": "r²SCAN", "before_relaxation": {"source": "a calculated one from the Alexandria database", "space_group": "I4/mmm", "cell": {"a": 4.735, "c": 10.067}, "sites": [["Sr", "2a", 0, 0, 0], ["Ag", "4d", 0, 0.5, 0.25], ["Ga", "4e", 0, 0, 0.3741]]}}, "values": {"formation_energy_eV_per_atom": -0.338, "energy_above_hull_meV_per_atom": 23, "cohesive_energy_eV_per_atom": 2.98, "band_gap_eV": 0.0, "states_at_fermi_level_per_eV_per_atom": 0.43, "unenhanced_sommerfeld_coefficient_mJ_per_K2_per_mol_of_atoms": 1.02, "density_g_per_cm3": 6.72, "volume_Å3_per_atom": 21.88, "magnetic_order": "none", "dimensions_of_bonding": 3, "is_polar": false, "nearest_neighbours_Å": {"Ga–Ga": 2.51, "Ag–Ga": 2.65, "Sr–Ag": 3.43}, "neighbours": {"Sr": "8 Ag at 3.43 Å and 8 Ga at 3.53 Å", "Ag": "4 Ga at 2.65 Å, 4 Ag at 3.30 Å and 4 Sr at 3.43 Å", "Ga": "1 Ga at 2.51 Å, 4 Ag at 2.65 Å and 4 Sr at 3.53 Å"}, "lowest_mixture_of_other_formulas": [{"formula": "SrGa2", "space_group": "P6/mmm", "share_of_atoms": 0.6, "formation_energy_eV_per_atom": -0.602, "structure_is_from": "the Materials Project"}, {"formula": "Ag", "share_of_atoms": 0.4}], "energy_above_that_mixture_meV_per_atom": 23}, "notes_on_the_results": {"notes": ["DFT reaches this structure both by itself and after a learned potential has taken the relaxation's first steps. No distortion of lower symmetry was looked for, except any that an order of spins or orbitals brings, so the crystal may be unstable against one.", "Learned potentials relaxed some other structures of this formula and put them higher, and DFT didn't calculate them, so one may still be lower. The nearest is in space group P4/nmm, and is estimated to lie about 25 meV per atom higher.", "The relaxed crystal is itself among the listed phases, one from OQMD.", "No lower state came from starting with parallel spins."]}, "run_times": {"relaxation_and_ground_state": ["The learned potential PET-MAD, first guess at the structure, which DFT may not use (5 atoms): 14 s on 4 vCPUs (AMD EPYC).", "r²SCAN single point, 6 runs (5 atoms): from 7 s (75 k-points, spin-polarised) to 12 s (288 k-points, spin-polarised, light settings) on 4 vCPUs (AMD EPYC), summing to 51 s.", "r²SCAN relaxation, 3 runs (5 atoms): from 9 s (128 k-points, 5 steps) to 21 s (400 k-points, 10 steps) on 4 vCPUs (AMD EPYC), summing to 47 s.", "r²SCAN relaxation (5 atoms, 864 k-points, 6 steps): 12 s on 16 vCPUs (AMD EPYC).", "r²SCAN single point with band energies (5 atoms, 400 k-points, bands at 199 k-points): 16 s on 4 vCPUs (AMD EPYC).", "Together these used 12 vCPU-minutes."]}}